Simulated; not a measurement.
{"formula": "Ba3Se4I2", "space_group": "C2/c", "property": "surface energy and band edges", "of": {"face": "(1 1 0)", "terminations": ["Ba, with Se at 0.56 Å and I at 1.11 Å beneath it as cut", "BaI, with Se at 1.11 Å beneath it as cut"]}, "method": {"name": "r²SCAN+rVV10 on a slab, with HSE06 for the band edges that are marked so", "program": "dft", "known_error": "In our tests on ten faces, ionisation energies were on average 0.4 eV off in HSE06 and 0.8 in r²SCAN, and up to 1.1 and 1.7 too low (MgO), and seven faces' affinities 0.3 and 0.4 eV off on average, and up to 0.9 and 1.2; the surface energy is untested."}, "notes": ["The band edges are the crystal's own, and leave out the face's states in the gap, which either side may hold.", "The slab's two sides differ, so its energy and stress are their means, and any pair of numbers is in the order of the terminations.", "The slab is bare and stoichiometric. A learned potential (PET-OMat) chose its cut and starting positions, from which r²SCAN+rVV10 relaxed it, with its middle held. A reconstruction may have been missed.", "The values leave out spin–orbit coupling.", "The remaining notes are on the crystal's structure and ground state.", "The gap in r²SCAN+rVV10 is typically 20 to 30% too narrow, by our tests."], "caution": "Some of these results are doubtful; see the notes after them.", "structure": {"cell": {"a": 15.176, "b": 10.429, "c": 8.385, "beta": 103.35}, "sites": [["Ba", "4e", 0, 0.1645, 0.25], ["Ba", "8f", 0.1727, 0.4041, 0.7436], ["Se", "8f", 0.0374, 0.3986, 0.9995], ["Se", "8f", 0.1968, 0.295, 0.3857], ["I", "8f", 0.1325, 0.0983, 0.928]], "relaxed_in": "r²SCAN+rVV10", "starting_structure": "a calculated one from the Open Quantum Materials Database", "slab": {"atoms": 54, "thickness_A": 25.6, "surface_cell": {"a": 8.38, "b": 9.21, "gamma": 79.0}}}, "values": {"mean_surface_energy_J_per_m2": 0.53, "ionisation_energy_eV": [4.17, 4.34], "electron_affinity_eV": [2.26, 2.43], "ionisation_energy_hse06_eV": [4.49, 4.65], "electron_affinity_hse06_eV": [1.96, 2.12], "filled_surface_states_above_valence_top_eV": 0.15, "mean_tensile_surface_stress_averaged_over_directions_N_per_m": 0.0, "outer_atoms_move_out_from_slab_middle_A": [{"Ba": -0.45}, {"I": 0.1, "Ba": -0.4}]}, "ground_state": {"method": "r²SCAN+rVV10", "program": "dft", "energy_above_hull_meV_per_atom": 0, "magnetic_order": "none"}, "notes_on_the_results": {"notes": ["The cut breaks 7.9 Ba–Se (3.23 to 3.35 Å) and 5.3 Ba–I (3.52 to 3.78 Å) bonds per nm², besides 1.3 Ba–I (4.11 Å) contacts, for the two new faces together.", "Another cut of this face gives 0.61 J/m².", "Another cut of this face, which the learned potential puts about as low or lower, wasn't calculated to the end or failed a check."]}, "run_times": {"this_property": ["The learned potential PET-OMat, first guess at the structure, which DFT may not use (18 atoms): 10 s on 4 vCPUs (Intel Xeon).", "The learned potential PET-OMat, screening and relaxations of candidate slabs, 3 runs (at most 128 atoms): from 78 s (1 face) to 5.9 min (15 faces) on 16 vCPUs, summing to 8.7 min.", "r²SCAN+rVV10 single point, 21 runs: from 20 s (36 atoms, 16 k-points) to 13 min (108 atoms, 15 k-points, cell with vacuum) on 16 vCPUs, summing to 52 min.", "r²SCAN+rVV10 single point, 3 runs (18 atoms): from 42 s (3×3×3 k-mesh) to 52 s (24 k-points) on 4 vCPUs (Intel Xeon), summing to 2.3 min.", "r²SCAN+rVV10 relaxation in a fixed cell, 9 runs (cell with vacuum): from 43 s (36 atoms, 4 k-points, 5 steps) to 6.4 min (54 atoms, 20 k-points, 4 steps) on 16 vCPUs (Intel Xeon), summing to 20 min.", "r²SCAN+rVV10 single point with band energies, 3 runs (54 atoms, cell with vacuum): from 65 s (9 k-points, bands at 14 k-points) to 5.4 min (9 k-points, bands at 17 k-points) on 16 vCPUs, summing to 9.0 min.", "r²SCAN+rVV10 single point with band energies, 2 runs (18 atoms, bands at 1 k-point): 27 s (12 k-points) and 33 s (18 k-points) on 4 vCPUs (Intel Xeon).", "HSE06 single point with band energies (18 atoms, 18 k-points, bands at 2 k-points): 35 s on 32 vCPUs (Intel Xeon).", "HSE06 single point, 4 runs (36 atoms, cell with vacuum): from 1.7 min to 4.3 min (both of those: 4 k-points) on 16 vCPUs, summing to 11 min.", "Together these used 28 vCPU-hours.", "These runs were for 6 cuts of its faces together."]}}